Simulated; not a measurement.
{"formula": "LaInO3", "space_group": "Pnma", "property": "point defect", "of": {"defect": "Zr on La's site"}, "method": {"name": "r²SCAN supercell at one k-point, searched from several starting structures in PBEsol, relaxed in VASP, given its energies by single points in our DFT code, corrected for its size, and set against HSE06's band edges", "program": "VASP 6.6.1 for the supercells' structures, with our DFT code for their energies, our DFT code for the band edges and the permittivity, and pydefect 0.10.1 for the correction", "known_error": "Twenty donors' levels were 0.15 eV from measured ones on average, but the seven deeper than 0.1 eV were 0.4 off and the worst 1.4; formation energies were 0.5 eV off for Schottky and Frenkel pairs, nearly all in halides, and a like calculation of neutral oxygen vacancies was 0.8 eV off. All those tests but the oxygen vacancies' had VASP's energies for the supercells, and not our DFT code's. The cells weren't relaxed again in our DFT code, which would usually change the energies only slightly."}, "notes": ["Charges from +1 to −1 were calculated, in a supercell of 80 atoms whose images lie 11.5 Å apart. There, at one mean-value k-point, away from Γ, VASP relaxed nine defect structures with PBEsol, and then, with r²SCAN, the best at each charge that the defect held. A relaxation stops, often at its first step in the second functional, once it is predicted to gain under 4 meV more in the first or 8 meV in the second, and that gain is counted. One that runs out of steps may have up to 50 meV left. The size correction (after Kumagai and Oba) uses a static permittivity of 22 to 28 by axis.", "The remaining notes are on the crystal's structure and ground state.", "The gap in r²SCAN is typically 20 to 30% too narrow, by our tests."], "caution": "Some of these results are doubtful; see the notes after them.", "structure": {"cell": {"a": 5.95, "b": 8.251, "c": 5.735}, "sites": [["La", "4c", 0.0533, 0.25, 0.4845], ["In", "4a", 0, 0, 0], ["O", "4c", 0.4552, 0.25, 0.6129], ["O", "8d", 0.1983, 0.5597, 0.696]], "relaxed_in": "r²SCAN", "starting_structure": "a measured one from the Crystallography Open Database"}, "values": {"host_band_gap_eV": 4.3, "stable_charges": [1, -1], "further_charges_may_be_stable": true, "transition_levels": [{"charges": "+1/-1", "above_valence_band_eV": 4.26, "below_conduction_band_eV": 0.04}], "formation_energy_with_fermi_level_at_valence_band_top_eV": {"+1": -1.4, "-1": 7.12}, "formation_energy_with_fermi_level_in_mid_gap_eV": 0.75, "growth_for_these_energies": {"favours_the_defect": "most", "chemical_potentials_from_elements_at_0_K_eV": {"Zr": -5.41, "La": -4.76}, "in_equilibrium_with": ["solid In₂O₃ from the Materials Project", "solid InO from Alexandria", "solid La₂Zr₂O₇ from the Materials Project"]}}, "ground_state": {"method": "r²SCAN", "program": "our DFT code", "energy_above_hull_meV_per_atom": 0, "magnetic_order": "none"}, "notes_on_the_results": {"notes": ["Aligned by the mean electrostatic potential, HSE06's valence-band top lies 0.64 eV below r²SCAN's, and its conduction-band bottom 0.16 eV above r²SCAN's, whose gap is 3.51 eV with the supercell's settings. Unless it is said below, a deep level stays put while those edges move, so its depth changes by that edge's shift.", "The formation energies and levels are from single points in our DFT code with r²SCAN, at the same k-point, on the structures that VASP relaxed: the perfect cell's and the defect's at charges of +1 and −1. The elements' energies are our DFT code's too, as the chemical potentials are. The structures, the spins and the orbitals that decide which states count are VASP's. So are r²SCAN's own gap and band edges above.", "The level (+1/−1) takes more than one electron at once, but there the charge 0 lies 0.03 eV higher by a hydrogen-like estimate, so near that a negative U isn't shown.", "At a charge of +1, it has 6 O at 2.12 to 2.28 Å, where La had 6 O at 2.38 to 2.72 Å. At a charge of −1, it has 6 O at 1.93 to 2.30 Å, where La had 6 O at 2.38 to 2.72 Å (of which 1 O is now 3.63 Å away), and lies 0.5 Å off the site, and one O atom has moved 1.5 Å towards the defect's site.", "Where Zr has a partly filled d or f shell, its levels are less sure, since r²SCAN misplaces such a shell. At a charge of −1 the extra electrons spread widely from each of the search's usual starting structures that settled in PBEsol, whose conduction band lies too low. So four distorted starting structures were relaxed again at a k-point where that band lies 0.55 eV higher. The lowest structure that kept those electrons localised was relaxed in r²SCAN at the usual k-point, and kept them there too.", "O₂ is taken as no richer than at 1000 K and 1 bar, and all else is at 0 K. With the Fermi level less than 1.40 eV above the valence-band top its energy is below zero, so it would form until it had pushed the Fermi level back.", "The level (+1/−1) lies so near the conduction-band bottom that the charge −1 may not be stable. Places off the site weren't searched at a charge of +1, and so small an ion may lie lower at one. Only the nearest neighbours are listed, so longer bonds may be left out. HSE06 often makes so wide a gap too narrow, by a few tenths of an eV or, in the widest, by over 2 eV, so levels may lie further from one edge or both than is given, and one just inside the true gap may be missed. The edges' error also passes into the formation energies of charged states, and of those with a shallow or localised carrier.", "The remaining notes are on the crystal's structure and ground state.", "Only estimates put some other structures of this formula higher, so one may still be lower. They rest partly on a stored DFT result in our DFT code's r²SCAN, and partly on structures that a learned potential relaxed, and DFT didn't."]}, "run_times": {"this_property": ["Our DFT code, r²SCAN single point, 4 runs: from 11 s (20 atoms, 36 k-points) to 30 s (80 atoms, 1 k-point, charged cell) on 4 vCPUs (Intel Xeon), summing to 95 s.", "Our DFT code, HSE06 single point with band energies (20 atoms, 24 k-points, bands at 2 k-points): 52 s on 16 vCPUs (AMD EPYC).", "Our DFT code, r²SCAN single point with band energies (20 atoms, 64 k-points, bands at 4 k-points): 9 s on 4 vCPUs (AMD EPYC 9R45).", "Our DFT code, r²SCAN DFPT Γ-point phonons, permittivity and Born charges with their ground state (20 atoms, 36 k-points, further k-points of its own for the field's response): 1.9 min on 4 vCPUs (AMD EPYC 9R45).", "pydefect, finite-size charge corrections, 14 runs: 2 to 3 s each on 4 vCPUs, summing to 33 s.", "Its runs, timed or not, include those on the perfect crystal, and any on an element, but not those behind its hull of competing phases."]}}